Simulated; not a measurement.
{"material": "Pm-3m BaZrO₃(100) on P4₂/mnm RuO₂(100)", "what": "A dielectric film's permittivity, and the inverse capacitance of its ideal interface, calculated in r²SCAN+rVV10", "check_against_measurements": "The interface capacitance from this method failed its check against measurements, so it is only an ideal, abrupt interface's and shouldn't be taken for a real device's. On six measured capacitors it did worse than guessing, being about 60 m²/F too low for two of amorphous Al₂O₃, for which sapphire stood in, and from 7 too low to 9 too high for the others. The permittivities were far better than guessing, but also missed the bars that were set beforehand: the static one through a few crystals with soft modes, and the electronic one narrowly.", "cell": {"method": "Both lattices are from r²SCAN+rVV10 in VASP, and the electrode is strained to fit the film. This is the pair's smallest fit, whose faces needn't be those that would grow. The learned potential PET-MAD, with D3's dispersion, relaxed 32 placings and chose the endings and how the two lie. r²SCAN+rVV10 in our DFT code then relaxed the stack to 0.01 eV/Å, within any symmetry that it nearly had, and with the electrode's last 3 Å held where that potential left it. The DFT runs have no spin. It wasn't searched for unstable modes, and nothing tests whether the two would react.", "film": {"bulk_lattice_lengths_A": [4.195, 4.195, 4.195], "atoms": 90, "thickness_between_outer_atoms_A": 23.7, "plane_at_the_interface_before_relaxing": "3 Zr and 6 O"}, "electrode": {"bulk_lattice_lengths_A": [4.469, 4.469, 3.11], "atoms": 72, "thickness_between_outer_atoms_A": 13.5, "plane_at_the_interface_before_relaxing": "4 O", "strain_in_the_plane": "−0.4% and −4.6%"}, "shortest_distance_across": "2.02 Å, from the electrode's Ru to the film's O"}, "definitions": "The permittivity is along the film's normal. For a film of thickness t, 1/C per area is t/(ε ε₀) plus this one interface's inverse capacitance, and a capacitor's other interface adds its own. t counts from where the film would begin if all its atoms had the density of its middle, and each Å by which that plane is moved into the film adds 11.29/ε m²/F. A negative value only means that the film acts thinner than t. The added oxide thickness is the same quantity in Å of SiO₂. The electrode's imperfect screening is included. A small part of that, the Fermi level's rise within its bands, was worked out from its levels outside the program. Here t counts from 0.48 Å above the electrode's highest atom. Our DFT code's own output counts t from the input's dielectric_boundary, midway between the two sides, and lacks that small part, so it prints another value.", "with_relaxed_ions": {"method": "r²SCAN+rVV10, on 5×3 k-points with 0.15 eV of Gaussian smearing. A charged sheet over the film draws in 3×10¹² electrons per cm², and the values come from a straight line through the potential's change in the film. The ions relax in its field, at 0 K, with the film free along its normal and in shear but clamped in its plane. In a first attempt the gate moved an atom by 0.10 Å, so the stack was relaxed more tightly beforehand. That moved atoms up to 0.05 Å from the structure below, and for these values t counts from 0.48 Å above the highest atom under the film.", "program": "Our DFT code (PAW, 500 eV)", "known_error": "The permittivity was a median of 4% from measurements at room temperature, on 39 crystals, but four of the five measured above 30 came out 18 to 110% too high. The inverse capacitance failed its check, and in trials on about 40 stacks a thicker film, a tighter relaxation or an electrode's finer k-mesh moved it by up to 0.8 m²/F, but for one that then fell into another structure. Along one direction, this crystal's permittivity was 37% too high in a stack and 42% in the bulk.", "warnings": ["Some of these results are doubtful; see the notes after them."], "errors_from_the_lines_bend_and_any_leak_alone": {"permittivity": 0.8, "inverse_capacitance_m2_per_F": 0.05}, "static_permittivity": 49.0, "inverse_interface_capacitance_m2_per_F": 0.1, "added_oxide_thickness_A": 0.0, "notes_on_the_results": {"warnings": ["The gate stack's results may be inaccurate because the permittivity varies by 1.7% near the middle of the film. Use a thicker film of one material.", "So high a permittivity rests on a soft mode, and is very sensitive to the lattice and the temperature."]}}, "with_frozen_ions": {"method": "r²SCAN+rVV10, on 5×3 k-points with 0.15 eV of Gaussian smearing. A charged sheet over the film draws in 3×10¹² electrons per cm², and the values come from a straight line through the potential's change in the film. The ions are frozen.", "program": "Our DFT code (PAW, 500 eV)", "known_error": "The permittivity was 5% too high on average, against 36 measured crystals. This inverse capacitance wasn't compared with measurements. A k-mesh twice as fine moved it by up to 0.3 m²/F on ten electrodes. VASP repeated it within 0.5 on five of the six stacks that had a value in both codes.", "errors_from_the_lines_bend_and_any_leak_alone": {"permittivity": 0.009, "inverse_capacitance_m2_per_F": 0.07}, "electronic_permittivity": 4.51, "inverse_interface_capacitance_m2_per_F": 1.3, "added_oxide_thickness_A": 0.4}, "bulk_crystal": {"method": "The dielectric response of the film's bulk crystal in r²SCAN+rVV10, along the film's normal, at 0 K and in a fixed cell", "program": "our DFT code", "known_error": "Against measurements, the electronic value was 5% too high on average (41 crystals). The static one was a median of 5% off (43), but up to 60% too high where a mode is soft, and over three times too high in rutile.", "pressure_at_this_lattice_GPa": -0.2, "static_permittivity": 50.1, "electronic_permittivity": 4.51}, "structure": {"about": "As relaxed above. The first 90 atoms are the film's.", "cell_in_the_plane_A": [[4.195, 4.195], [-8.389, 4.195]], "symbols": "Ba O Zr O O Ba O Zr O O Ba O Zr O O Ba O Zr O O Ba O Zr O O Ba O Zr O O Ba O Zr O O Ba O Zr O O Ba O Zr O O Ba O Zr O O Ba O Zr O O Ba O Zr O O Ba O Zr O O Ba O Zr O O Ba O Zr O O Ba O Zr O O Ba O Zr O O Ba O Zr O O O Ru O O Ru O O Ru O O Ru O O Ru O O Ru O O Ru O O Ru O O Ru O O Ru O O Ru O O Ru O O Ru O O Ru O O Ru O O Ru O O Ru O O Ru O O Ru O O Ru O O Ru O O Ru O O Ru O O Ru O", "positions_A": "-4.30 4.29 44.12; -2.18 6.41 44.27; -2.19 6.40 42.23; -4.29 6.40 42.20; -2.19 4.30 42.21; -4.29 4.30 40.05; -2.20 6.39 40.08; -2.19 6.40 37.99; -4.29 6.40 37.99; -2.19 4.30 37.99; -4.29 4.30 35.89; -2.19 6.40 35.89; -2.19 6.40 33.79; -4.29 6.40 33.80; -2.19 4.30 33.80; -4.29 4.30 31.70; -2.20 6.40 31.69; -2.19 6.40 29.59; -4.29 6.40 29.59; -2.19 4.30 29.62; -4.30 4.31 27.51; -2.17 6.37 27.49; -2.22 6.42 25.37; -4.29 6.40 25.48; -2.20 4.32 25.36; -4.30 4.31 23.33; -2.42 6.62 23.21; -2.04 6.24 21.17; -4.21 6.29 20.62; -2.21 4.30 21.72; -8.49 4.30 44.12; 2.01 2.20 44.27; -6.39 6.40 42.23; -0.10 2.20 42.21; -6.39 4.30 42.20; -4.29 8.49 40.05; -6.39 6.40 40.08; 2.00 2.20 38.00; -0.10 2.20 37.99; -6.39 4.30 37.99; -0.10 0.10 35.89; 2.00 2.20 35.89; 2.00 2.20 33.80; -0.10 2.20 33.80; -6.39 4.30 33.80; -0.09 0.10 31.70; 2.00 2.20 31.70; 2.00 2.20 29.61; -0.10 2.20 29.61; -6.39 4.30 29.59; -0.09 0.10 27.51; 2.00 2.20 27.51; -6.38 6.39 25.43; -0.08 2.20 25.44; -6.40 4.30 25.48; -0.12 0.13 23.31; -6.24 6.25 23.26; 1.89 2.31 21.21; -0.11 2.21 21.39; -6.29 4.22 20.62; -0.09 4.31 44.12; -2.21 2.18 44.27; -2.19 2.20 42.23; -0.10 6.40 42.19; 2.00 4.30 42.19; -0.10 4.30 40.05; -2.19 2.21 40.09; -2.19 2.20 38.00; -0.10 6.40 37.99; 2.00 4.30 37.99; -0.10 4.30 35.89; -2.20 2.20 35.89; -2.19 2.20 33.80; -0.10 6.40 33.79; 2.00 4.30 33.80; -0.10 4.30 31.70; -2.19 2.20 31.71; -2.20 2.20 29.62; -0.10 6.40 29.62; 2.00 4.30 29.61; -0.10 4.31 27.51; -2.21 2.22 27.52; -2.20 2.20 25.44; -0.11 6.40 25.36; 2.01 4.28 25.44; -0.08 4.28 23.38; -2.10 2.11 23.41; -2.23 2.24 21.39; -4.29 2.22 21.72; 1.99 4.31 21.39; -5.47 3.37 6.00; -1.94 6.14 7.02; -4.39 2.30 7.89; -2.84 7.03 8.40; -6.63 4.53 9.34; -0.97 5.17 10.20; -5.69 3.60 10.74; -1.88 6.08 11.62; -4.39 2.30 12.53; -2.78 6.98 13.04; -6.62 4.49 13.91; -1.03 5.23 14.89; -5.76 3.65 15.45; -1.97 6.17 16.36; -4.43 2.35 17.16; -2.80 6.99 17.98; -6.71 4.63 18.69; -1.02 5.22 19.49; 1.87 4.42 6.00; 1.20 2.99 7.02; 2.95 3.34 7.89; 0.31 3.89 8.40; 0.73 5.57 9.32; -6.23 6.23 10.23; 1.63 4.66 10.76; 1.22 2.98 11.67; 2.95 3.35 12.50; 0.30 3.89 13.09; 0.68 5.61 14.00; -6.20 6.20 14.72; 1.66 4.64 15.34; 1.33 2.87 16.15; 3.03 3.27 17.03; 0.39 3.80 17.51; 0.64 5.49 18.44; 1.84 2.36 19.17; -3.37 5.47 6.00; -4.04 4.04 7.02; -2.29 4.39 7.89; -4.93 4.94 8.40; -4.53 6.63 9.34; -3.07 3.07 10.20; -3.60 5.70 10.74; -3.99 4.00 11.63; -2.30 4.39 12.53; -4.90 4.90 13.07; -4.49 6.62 13.91; -3.12 3.12 14.89; -3.65 5.76 15.45; -4.06 4.06 16.33; -2.34 4.44 17.16; -4.95 4.95 17.84; -4.62 6.72 18.69; -2.83 2.83 19.42; -0.22 2.32 6.00; -0.89 0.90 7.02; 0.85 1.25 7.89; -1.79 1.79 8.40; -1.37 3.47 9.32; -4.14 8.33 10.22; -0.46 2.57 10.76; -0.88 0.88 11.66; 0.85 1.25 12.50; -1.80 1.80 13.09; -1.41 3.52 14.00; -4.14 8.34 14.79; -0.44 2.54 15.34; -0.83 0.83 16.23; 0.93 1.17 17.03; -1.77 1.77 17.62; -1.29 3.56 18.44; -0.14 0.15 19.08"}, "run_times": ["structure search with the learned potential PET-MAD and D3 (162 atoms): 290 s on 16 vCPUs (AMD EPYC).", "r²SCAN+rVV10 relaxation of the stack in our DFT code (162 atoms): 906 s on 16 vCPUs (AMD EPYC).", "r²SCAN+rVV10 gating of the stack with frozen ions in our DFT code (162 atoms): 569 s on 32 vCPUs (AMD EPYC).", "r²SCAN+rVV10 gating of the stack with relaxed ions in our DFT code, 2 runs (162 atoms): 4,948 to 5,161 s each on 60 vCPUs (Intel Xeon).", "r²SCAN+rVV10 dielectric response of the bulk crystal in our DFT code (5 atoms): 16 s on 16 vCPUs (AMD EPYC)."]}